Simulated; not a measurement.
{"formula": "Ca2V2O7", "space_group": "P-1", "property": "core-level shift in X-ray photoemission", "of": {"line": "O 1s", "reference": "IrO₂, in space group 136"}, "method": {"name": "r²SCAN without spin–orbit coupling, with a core electron taken out of one atom in a supercell of 88 atoms, and the valence electrons relaxed (ΔSCF). Our own script subtracts the reference crystal's result", "program": "VASP 6.6.1, with our DFT code and pydefect 0.10.1 for a charged supercell's images", "known_error": "In our tests on 16 lines of oxides with a gap, 11 shifts were 0.4 to 1.5 eV above the measured ones, by 1.1 on average, and the others, which were Ti's and those of the narrow-gap Bi₂O₂Se, were up to 0.8 below them."}, "notes": ["The hole leaves the supercell charged. The screening part includes a correction of +0.52 eV for its periodic images, with the electrons' permittivity of 3.4 to 4.2 that our DFT code gives in r²SCAN.", "Counted from the valence band's top, as the known error's measurements of such crystals are too, a shift tells as much of that top as of the atom's charge. Counted from the Fermi level, as most spectra are, the line would lie higher by up to that top's real distance from the conduction band. The top is r²SCAN's, whose error differs between kinds of state, so a small shift between two crystals with unlike tops may be the functional's.", "The sites of O are numbered as the structure lists them, and a value without a site is the mean over its atoms.", "A positive shift is a higher binding energy than the reference's. The initial-state part is from the level's depth in the ground state, and the screening part is positive where the hole is screened less well than in the reference. Satellites, vibrations and surfaces are left out.", "The level's depth is from the crystal's own cell, and the screening part from two runs of the supercell with the same settings, with the hole and without. There the hole's atom is a species of its own, and the others may have softer PAW files.", "The reference was calculated at its measured structure.", "The remaining notes are on the crystal's structure and ground state.", "In our tests on thirteen oxides of pentavalent V, the gap in r²SCAN was from 13% narrower than the measured one to 30% wider, and more often wider."], "values": {"binding_energy_from_the_valence_band_top_eV": 527.78, "binding_energy_shift_eV": -2.22, "initial_state_part_eV": -3.58, "screening_part_eV": 1.36, "binding_energy_from_the_valence_band_top_by_site_eV": {"O1": 527.81, "O2": 527.75, "O3": 527.74, "O4": 527.88, "O5": 527.81, "O6": 527.67, "O7": 527.81}, "binding_energy_shift_by_site_eV": {"O1": -2.19, "O2": -2.25, "O3": -2.26, "O4": -2.12, "O5": -2.19, "O6": -2.33, "O7": -2.19}, "initial_state_part_by_site_eV": {"O1": -3.46, "O2": -3.65, "O3": -3.69, "O4": -3.41, "O5": -3.68, "O6": -3.65, "O7": -3.53}, "screening_part_by_site_eV": {"O1": 1.27, "O2": 1.4, "O3": 1.43, "O4": 1.29, "O5": 1.49, "O6": 1.32, "O7": 1.34}, "counted_from": "the valence band's top", "reference_counted_from": "the Fermi level"}, "structure": {"cell": {"a": 6.662, "b": 6.943, "c": 7.023, "alpha": 85.81, "beta": 63.82, "gamma": 82.68}, "sites": [["Ca", "2i", 0.2361, 0.4482, 0.2375], ["Ca", "2i", 0.244, 0.841, 0.8292], ["V", "2i", 0.2246, 0.9493, 0.3447], ["V", "2i", 0.3021, 0.3334, 0.7338], ["O", "2i", 0.0384, 0.9044, 0.6299], ["O", "2i", 0.1403, 0.1807, 0.9213], ["O", "2i", 0.1555, 0.4464, 0.6037], ["O", "2i", 0.2546, 0.7862, 0.1711], ["O", "2i", 0.3643, 0.5061, 0.8604], ["O", "2i", 0.3885, 0.1295, 0.238], ["O", "2i", 0.4524, 0.8, 0.4364]], "relaxed_in": "r²SCAN", "starting_structure": "a calculated one from the Materials Project"}, "ground_state": {"method": "r²SCAN", "program": "our DFT code", "energy_above_hull_meV_per_atom": 0, "magnetic_order": "none"}, "run_times": {"this_property": ["Our DFT code, r²SCAN DFPT permittivity and Born charges with their ground state (22 atoms, 36 k-points, further k-points of its own for the field's response): 14 s on 16 vCPUs (AMD EPYC).", "pydefect, image-charge correction: 1 s on 4 vCPUs (Intel Xeon).", "Its runs, timed or not, include those on its reference."]}}